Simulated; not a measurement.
{"formula": "ScAgAu2Al2", "space_group": "P-3m1", "property": "Mössbauer parameters", "of": {"nucleus": "197Au"}, "method": {"name": "r²SCAN", "program": "dft", "known_error": "Those of linear gold(I) were 11 to 38% too small, and those of square-planar gold(III) up to 1.9 mm/s off, most of all where the measured one is near zero."}, "notes": ["Spin–orbit coupling is left out, which can move the gradients at and beside Au. In our tests it moved some heavy elements' by next to nothing, and Bi's in Bi₂Se₃ by over half.", "The line was fitted to shifts from −1.47 to +2.45 mm/s, so one outside that range may be further off."], "values": {"sites": {"Au": {"isomer_shift_mm_per_s": null, "quadrupole_splitting_mm_per_s": 1.91, "Vzz_1e21_V_per_m2": 18.0, "asymmetry": 0, "Vzz_axis": "along c (towards a neighbouring Al)"}}}, "structure": {"cell": {"a": 4.446, "c": 6.085}, "sites": [["Sc", "1a", 0, 0, 0], ["Ag", "1b", 0, 0, 0.5], ["Au", "2d", "1/3", "2/3", 0.2422], ["Al", "2d", "1/3", "2/3", 0.7061]], "relaxed_in": "r²SCAN", "starting_structure": "a calculated one from the Alexandria database"}, "ground_state": {"method": "r²SCAN", "program": "dft", "energy_above_hull_meV_per_atom": 39, "magnetic_order": "none"}, "notes_on_the_results": {"notes": ["The parameters are for atoms at rest. Velocities are for the γ ray of 77.3 keV. The splitting has the sign of eQVzz, for the ground level's tabulated quadrupole moment Q of +547 mb (Stone, IAEA, INDC(NDS)-0833, 2021).", "At Au the isomer shift comes out as +5.32 mm/s.", "By Löwdin's projections in the DFT code, Au's d orbitals hold 9.58 electrons, and dxy + dx²−y² − (dxz + dyz)/2 − dz² is −0.04, with z along the axis of Vzz. These counts move charge from anions to cations, so they compare only between sites with like neighbours, and to about 0.03 electron. A positive imbalance makes Vzz more positive, but uneven p orbitals, which aren't counted, often outweigh it.", "The isomer shift is against a source in Pt, from the density at the nucleus by a straight line that is fitted to the measured shifts of 12 sites. It misses those by nearly a fifth of their range, so the shift isn't given as a value."]}, "run_times": {"this_property": ["r²SCAN single point with electric field gradients (6 atoms, 3,888 k-points): 50 s on 4 vCPUs (Intel Xeon).", "r²SCAN single point with electric field gradients on a coarser k-mesh as a check (6 atoms, 2,156 k-points): 38 s on 4 vCPUs (Intel Xeon).", "r²SCAN single point (6 atoms, 972 k-points): 13 s on 4 vCPUs (AMD EPYC).", "Together these used 6.7 vCPU-minutes."]}}